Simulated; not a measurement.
{"formula": "FrAmS2", "space_group": "R-3m", "property": "band gap", "method": {"name": "HSE06, without phonons or spin–orbit coupling", "program": "our DFT code", "known_error": "We have no test on such magnets, and in our tests on four magnetic dioxides of actinides HSE06 missed the measured gap by 0.3 eV on average."}, "notes": ["The least direct gap is taken within one spin.", "With americium this gap may depend on the code: in our one test, of its diiodide, VASP's was 0.4 eV narrower than our DFT code's.", "HSE06 with spin–orbit coupling isn't set up here for magnets.", "Spin–orbit coupling, which is left out, splits a partly filled f shell, and may change this gap markedly.", "Coordinates of k are in the reciprocal axes of the conventional cell.", "The remaining notes are on the crystal's structure and ground state.", "Nearly all the compounds of Am and Fr from which the hull is built are copies of like elements' compounds, so a missing competing phase is likelier than usual.", "A partly filled 5f shell has several states in r²SCAN, and a calculation can end in one that is up to 0.1 eV per atom above the lowest, with another gap and another ranking of the magnetic orders. In our tests, r²SCAN's volumes for metals with moments on americium ran from 4 to 15% too large. In our tests against measurement, r²SCAN bound trivalent americium too weakly, by about 0.8 eV for each Am atom, and tetravalent by 0.4. So it can make americium divalent where it really isn't.", "The ground state's moments on americium are the spins alone, without the orbital moments that spin–orbit coupling brings. In trivalent americium, the usual kind, the orbital moment cancels the spin, so americium may really have no moment.", "DFT can miss strong correlation in the 5f bands of americium, so the real states at the Fermi level may be quite different.", "r²SCAN+rVV10 can give a metal moments that are too large, or that the real one lacks, and can choose the wrong order."], "caution": "The crystal's structure or ground state is in some doubt; see the notes after the results.", "structure": {"cell": {"a": 4.199, "c": 24.249}, "sites": [["Fr", "3a", 0, 0, 0], ["Am", "3b", 0, 0, 0.5], ["S", "6c", 0, 0, 0.2258]], "relaxed_in": "r²SCAN+rVV10", "starting_structure": "a guess, made by putting other elements into another crystal's structure, with its cell estimated from like compounds, by learned potentials and a fit to DFT's volumes"}, "values": {"band_gap_eV": 1.42, "gap_type": "indirect", "valence_top_at": "Γ", "conduction_bottom_at": "zone-boundary point k = (0.5, 0, 0.5)", "least_direct_gap_eV": 1.95, "least_direct_gap_at": "zone-boundary point k = (0, 0, 1.5)", "band_gap_with_spin_orbit_eV": null}, "ground_state": {"method": "r²SCAN+rVV10", "program": "our DFT code", "energy_above_hull_meV_per_atom": 0, "band_gap_eV": 0.0, "band_gap_with_spin_orbit_eV": 0.0, "magnetic_order": "ferromagnetic", "kind_of_order_is_decided_in_this_method": false}, "notes_on_the_results": {"notes": ["Both edges belong to the majority spin.", "The structure was relaxed as a metal's, since r²SCAN+rVV10 leaves it no gap.", "The remaining notes are on the crystal's structure and ground state.", "The magnetic order is undecided, since the lowest states are too close to rank with confidence."]}, "run_times": {"this_property": ["Our DFT code, HSE06 single point with band energies, 2 runs (4 atoms, 196 k-points, bands at 3 k-points, spin-polarised): 6.6 to 8.4 min each on 16 vCPUs (Intel Xeon).", "Our DFT code, PBEsol+U single point, 2 runs (4 atoms, 25 k-points, spin-polarised): 7 to 8 s each on 4 vCPUs (Intel Xeon).", "Our DFT code, PBEsol+U search for the lowest filling of the orbitals (4 atoms, 25 k-points, spin-polarised, light settings): 37 s on 4 vCPUs (Intel Xeon).", "Together these used 4.1 vCPU-hours."]}}